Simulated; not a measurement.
{"reaction": "Li(NMe2) → LiH + MeN=CH2", "what": "β-Hydride elimination from NMe2 in (dimethylamido)lithium, in the gas", "ligands": {"NMe2": "dimethylamido"}, "about": "Each species is calculated as one uncharged molecule in vacuum, in its lowest form found, whatever its form in a real solid, liquid or vapour. Molecules are chosen to fill series, and some have never been made.", "series": ["β-Hydride elimination from NMe2 in M(NMe2), in the gas", "β-Hydride elimination from X in LiX, in the gas"], "method": {"program": "The DFT code, in Gaussian basis sets, with all electrons and scalar relativity (X2C).", "structures": "Shapes, conformers and spins were searched with the learned potential OrbMol-v2. The lowest few of each spin were then relaxed in PBE0-D3(BJ), which also gave the harmonic vibrations. That used x2c-TZVPPall on C and H, and the energies' basis on other atoms.", "energies": "Single points on those structures, each with a search for lower electronic states, in x2c-TZVPPall (quadruple zeta from K on) with added diffuse functions, and with no counterpoise correction. Open shells are unrestricted, and so is a singlet where that lowers it. Each species has the spin that is lowest in ωB97M-V, which is the main method. ωB97M(2) is a double hybrid.", "CCSD(T)": "On restricted Hartree–Fock orbitals, in x2c-TZVPPall, plus MP2's change on going to x2c-QZVPPall with added diffuse functions. Hf to Hg instead have cc-pwCVTZ-PP and cc-pwCVQZ-PP, with core potentials. The valence is correlated, with any shells just under it, and the rest is frozen. It isn't extrapolated to a complete basis.", "thermal_terms": "An ideal gas at 1 bar, of rigid rotors with PBE0-D3(BJ)'s unscaled harmonic vibrations. The entropy of modes under about 100 cm⁻¹ is damped by Grimme's formula. Only one conformer counts, so entropies and free energies of floppy molecules are rough. All the methods share these terms, and the spin–orbit shift.", "charges_and_bond_orders": "Intrinsic charges and spin populations come from the DFT code's own form of intrinsic atomic orbitals, and bond orders are Wiberg–Mayer indices in similar orbitals.", "spin_orbit_coupling": "Only degenerate radicals' first-order lowering is counted, from their PBE0 orbitals, or for a free atom from the DFT code's built-in PBE atom."}, "check_against_measurements": "This kind of step is unchecked, as the check had no such case. On 16 measured enthalpies of reductive elimination (of H2, CH4, SiH4 or a halogen, mostly from groups 13 and 14), ωB97M-V is off by a mean of 11 kJ/mol (3.7%), and passes the marks that were set beforehand.", "check_of_the_search": "Of 139 random reactions that were searched again, with 2.5 times the effort and other random starts, 0 of 263 species and 2 of 32 saddles came out over 4 kJ/mol lower. The largest fall in a barrier was 41 kJ/mol (13%). The reaction enthalpies moved by a mean of 0.1 kJ/mol (0.04%). That leaves out 1 whose repeat hadn't ended.", "products_less_reactants": {"enthalpy_at_298_K_kJ_per_mol": {"ωB97M-V": 140.5, "PBE0-D3(BJ)": 157.3, "r²SCAN-D4": 150.2, "ωB97M(2)": 144.0, "CCSD(T)": 145.2}, "agreement": "The 5 values agree on its sign. They span 17 kJ/mol, or 12% of ωB97M-V's.", "its_parts_kJ_per_mol": {"ωB97M-V electronic energy": 159.3, "spin–orbit shift": 0.0, "PBE0-D3(BJ) zero-point energy": -23.0, "heating to 298 K": 4.2}, "PBE0-D3(BJ)_entropy_at_298_K_J_per_mol_K": 138, "ωB97M-V_Gibbs_energy_at_1_bar_kJ_per_mol": {"298 K": 99, "500 K": 71, "700 K": 42}, "D3(BJ)_dispersion's_part_of_PBE0's_value_kJ_per_mol": 4.6}, "barrier": {"path": "One step, in the reactant's spin, in which a hydrogen moves from the ligand's β carbon to the centre, through a four-membered ring. No other mechanism was searched, and one may be faster.", "search": "It's the lowest found in 16 tries with the learned potential OrbMol-v2, refined in PBE0-D3(BJ). It was followed downhill to both sides in PBE0-D3(BJ) too.", "check_against_measurements": "This reaction counts as unchecked, as the check had too few cases like it. A check on 9 measured activation energies (of β-hydride elimination from alkyls of B, Al and Ga, and of the decay of SiH4, Si2H6 and GeH4) missed its marks, as only 5 gave a saddle in PBE0. With ωB97M-V added for such saddles, 9 of the same cases give one, and ωB97M-V is off by a mean of 10 kJ/mol (6.3%), and most on Si2H6, whose saddle lies under its products. Its changes between like molecules are 83% off, and too few are clear for a verdict.", "notes": ["In enthalpy the saddle lies below the separate products, so parting those takes more than this barrier."], "from_the_separate_reactants_to_the_saddle_without_tunnelling": {"enthalpy_at_298_K_kJ_per_mol": {"ωB97M-V": 87.6, "PBE0-D3(BJ)": 93.1, "r²SCAN-D4": 85.2, "ωB97M(2)": 91.9, "CCSD(T)": 91.6}, "agreement": "The 5 values agree on its sign. They span 8 kJ/mol, or 9% of ωB97M-V's.", "its_parts_kJ_per_mol": {"ωB97M-V electronic energy": 103.6, "spin–orbit shift": 0.0, "PBE0-D3(BJ) zero-point energy": -15.8, "heating to 298 K": -0.1}, "PBE0-D3(BJ)_entropy_at_298_K_J_per_mol_K": 9, "ωB97M-V_Gibbs_energy_at_1_bar_kJ_per_mol": {"298 K": 85, "500 K": 83, "700 K": 80}, "D3(BJ)_dispersion's_part_of_PBE0's_value_kJ_per_mol": 0.2}, "saddle_in_PBE0-D3(BJ)": {"imaginary_wavenumber_cm⁻¹": 209, "breaking": [{"bond": "C–H", "length_Å": 2.523, "order": 0.14}, {"bond": "Li–N", "length_Å": 1.974, "order": 0.11}], "forming": [{"bond": "Li–H", "length_Å": 1.642, "order": 0.4}], "moving_hydrogen's_intrinsic_charge_e": -0.61, "centre's_intrinsic_charge_e": 0.7, "atoms_Å": "Li 0.000 0.000 0.000; C -1.170 1.521 -1.194; N -1.720 0.949 -0.193; C -2.103 1.785 0.920; H -0.886 0.940 -2.065; H -1.027 2.604 -1.257; H 1.207 0.766 -0.809; H -2.026 2.855 0.697; H -1.471 1.573 1.791; H -3.129 1.553 1.213"}}, "rates": {"method": "Transition-state theory for this one path, with no tunnelling or recrossing. It's capped where the step or its reverse would outrun the collisions of hard spheres 5 Å across. It's the forward rate alone, in the high-pressure limit, so a small molecule at a reactor's pressure can be far slower, and a surface far faster. The rates aren't checked against measurements, and an error of 10 kJ/mol changes one 8-fold at 300 °C. The methods share their entropies, whose error can be tenfold too, and isn't in the spread.", "200 °C": {"log10_of_the_rate_per_s": {"ωB97M-V": 1.9, "PBE0-D3(BJ)": 0.1, "r²SCAN-D4": 0.8, "ωB97M(2)": 1.5, "CCSD(T)": 1.4}, "spread_across_methods_in_powers_of_ten": 1.9, "in_ωB97M-V": {"set_by": "the products' parting", "ΔH_kJ_per_mol": 141, "log10_of_the_prefactor_of_exp(−ΔH/RT)_per_s": 17.5}}, "300 °C": {"log10_of_the_rate_per_s": {"ωB97M-V": 4.6, "PBE0-D3(BJ)": 3.1, "r²SCAN-D4": 3.7, "ωB97M(2)": 4.3, "CCSD(T)": 4.2}, "spread_across_methods_in_powers_of_ten": 1.5, "in_ωB97M-V": {"set_by": "the products' parting", "ΔH_kJ_per_mol": 141, "log10_of_the_prefactor_of_exp(−ΔH/RT)_per_s": 17.5}}, "400 °C": {"log10_of_the_rate_per_s": {"ωB97M-V": 6.5, "PBE0-D3(BJ)": 5.2, "r²SCAN-D4": 5.7, "ωB97M(2)": 6.2, "CCSD(T)": 6.1}, "spread_across_methods_in_powers_of_ten": 1.3, "in_ωB97M-V": {"set_by": "the products' parting", "ΔH_kJ_per_mol": 141, "log10_of_the_prefactor_of_exp(−ΔH/RT)_per_s": 17.4}}}, "species": [{"species": "Li(NMe2)", "name": "(dimethylamido)lithium", "formula": "C2H6LiN", "spin": "singlet", "starts_relaxed": {"by the learned potential": 16, "by DFT, until clearly higher": 1}, "in_PBE0-D3(BJ)": {"bonds_to_the_centre": [{"ligand": "NMe2", "count": 1, "distances_Å": {"Li–N": 1.737}, "bond_order": 0.28, "relaxed_force_constant_N_per_m": 190, "ligand's_intrinsic_charge_e": -0.9}], "centre's_charge_e": {"intrinsic": 0.9, "Bader": 0.9}, "dipole_moment_D": 5.7, "highest_filled_level_eV": -4.13, "orbital_gap_eV": 3.03, "zero_point_energy_kJ_per_mol": 210.6, "entropy_at_298_K_J_per_mol_K": 293, "strongest_harmonic_infrared_bands_[cm⁻¹,km/mol]": [[1016, 117], [1209, 95], [2879, 362], [2889, 285], [3023, 164]], "atoms_Å": "Li 0.000 0.000 0.000; C -1.056 1.580 -2.084; N -1.101 1.132 -0.724; C -2.198 1.767 -0.056; H -1.980 1.348 -2.649; H -0.919 2.676 -2.176; H -0.228 1.115 -2.634; H -2.120 2.873 -0.049; H -2.268 1.452 0.993; H -3.178 1.542 -0.520"}}, {"species": "LiH", "name": "lithium hydride", "formula": "HLi", "spin": "singlet", "starts_relaxed": {"by the learned potential": 8, "by DFT, until clearly higher": 1}, "in_PBE0-D3(BJ)": {"bonds_to_the_centre": [{"ligand": "H", "count": 1, "distances_Å": {"Li–H": 1.6}, "bond_order": 0.64, "relaxed_force_constant_N_per_m": 103, "ligand's_intrinsic_charge_e": -0.62}], "centre's_charge_e": {"intrinsic": 0.62, "Bader": 0.89}, "dipole_moment_D": 5.76, "highest_filled_level_eV": -5.44, "orbital_gap_eV": 4.33, "zero_point_energy_kJ_per_mol": 8.4, "entropy_at_298_K_J_per_mol_K": 171, "strongest_harmonic_infrared_bands_[cm⁻¹,km/mol]": [[1406, 159]], "atoms_Å": "Li 0.000 0.000 0.000; H -1.571 -0.214 -0.213"}}, {"species": "MeN=CH2", "name": "N-methylmethanimine", "formula": "C2H5N", "smiles": "C=NC", "spin": "singlet"}], "run_times": ["search over shapes, conformers and spins, with the learned potential OrbMol-v2, 3 runs (2 to 10 atoms): 12 to 23 s each on 4 vCPUs (AMD EPYC).", "PBE0-D3(BJ) relaxations and vibrations, in the DFT code, 3 runs (2 to 10 atoms): 7 to 51 s each on 4 vCPUs (AMD EPYC).", "single points in four functionals, with PBE0's charges and bond orders, in the DFT code, 4 runs (2 to 10 atoms): 17 to 107 s each on 4 vCPUs (AMD EPYC).", "CCSD(T) in a triple-zeta basis, and MP2 in a quadruple-zeta one, in the DFT code, 3 runs (8 to 10 atoms): 6 to 24 s each on 8 vCPUs (AMD EPYC).", "CCSD(T) in a triple-zeta basis, and MP2 in a quadruple-zeta one, in the DFT code (2 atoms): 4 s on 4 vCPUs (AMD EPYC).", "search for the saddle point, with the learned potential OrbMol-v2 (10 atoms): 100 s on 4 vCPUs (AMD EPYC).", "PBE0-D3(BJ) saddle search and vibrations, in the DFT code (10 atoms): 109 s on 4 vCPUs (AMD EPYC)."]}